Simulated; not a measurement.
{"series": "cyclo[CH2CH2CH2CHCH]*, on the clean faces of conductors", "what_changes": "the face", "about": "These values are gathered from the members' own records, and the series may have further members that aren't given here. A pair of members is compared in the methods that have both. The methods disagree on it if two put it in opposite orders, each by more than any stated margin, and it's otherwise too close to tell if one is within that margin. Signs are counted likewise. A percentage is null where the mean size is within the margin. Agreement between methods doesn't show that they're right.", "quantities": [{"quantity": "the energy of cyclo[CH2CH2CH2CHCH](g) → cyclo[CH2CH2CH2CHCH]*, in eV", "methods_and_checks": ["Plane-wave PAW DFT. rev-vdW-DF2 made the structures and vibrations, from starts that learned potentials proposed, and r²SCAN+rVV10, optB88-vdW and RPBE are single points on those structures. optB88-vdW is close kin to rev-vdW-DF2, so their agreement shows little, and RPBE has no dispersion, so it binds large fragments too weakly. A star marks what is adsorbed. Each fragment is alone in its cell on a clean face, where a film that grows is crowded and rough. Energies are electronic, with no zero-point energy unless they say so. Against 9 binding energies of H, O and small molecules on Ru, Rh and Ir, derived from measurements, the mean absolute error was 0.33 eV (29% of the mean size) in rev-vdW-DF2, 0.49 (43%) in r²SCAN+rVV10, 0.33 (29%) in optB88-vdW and 0.29 (25%) in RPBE. In rev-vdW-DF2, all of them were too strong. RPBE's error is mostly that of NH₃ and two alkanes, which it binds too weakly or not at all. In rev-vdW-DF2, 7 differences between them of over 0.2 eV (0.61 on average) were 25% off, and 100% had the right sign. So rev-vdW-DF2 missed our pass mark (0.2 eV and 25%, with differences under 50% off and 85% right in sign). Trends between faces are barely tested. No measured case had a halogen, a precursor or a large ligand, or was on Mo or a compound."], "members": [{"member": "Al₃Sc(111)", "rev-vdW-DF2": -0.85, "r²SCAN+rVV10": -0.96, "optB88-vdW": -0.87, "RPBE": 0.22}, {"member": "Al₃Ta(110)", "rev-vdW-DF2": -0.61, "r²SCAN+rVV10": -0.54, "optB88-vdW": -0.69, "RPBE": 0.24}, {"member": "Al₃Ti(110)", "rev-vdW-DF2": -0.53, "r²SCAN+rVV10": -0.56, "optB88-vdW": -0.59, "RPBE": 0.14}, {"member": "C49-TiSi₂(021)", "rev-vdW-DF2": -1.25, "r²SCAN+rVV10": -1.45, "optB88-vdW": -1.23, "RPBE": -0.25}, {"member": "C54-TiSi₂(111)", "rev-vdW-DF2": -0.78, "r²SCAN+rVV10": -0.87, "optB88-vdW": -0.76, "RPBE": 0.27}, {"member": "C54-TiSi₂(131)", "rev-vdW-DF2": -1.27, "r²SCAN+rVV10": -1.39, "optB88-vdW": -1.26, "RPBE": -0.19}, {"member": "Co(0001)", "rev-vdW-DF2": -1.16, "r²SCAN+rVV10": -1.35, "optB88-vdW": -1.06, "RPBE": 0.2}, {"member": "CoAl(110)", "rev-vdW-DF2": -1.38, "r²SCAN+rVV10": -1.65, "optB88-vdW": -1.25, "RPBE": -0.2}, {"member": "CoSi₂(110)", "rev-vdW-DF2": -1.38, "r²SCAN+rVV10": -1.55, "optB88-vdW": -1.49, "RPBE": -0.44}, {"member": "CoSi₂(111)", "rev-vdW-DF2": -0.77, "r²SCAN+rVV10": -1.06, "optB88-vdW": -0.75, "RPBE": 0.24}, {"member": "CsCl-type RuSi(110)", "rev-vdW-DF2": -1.06, "r²SCAN+rVV10": -1.17, "optB88-vdW": -1.02, "RPBE": 0.12}, {"member": "Cu(111)", "rev-vdW-DF2": -0.59, "r²SCAN+rVV10": -0.83, "optB88-vdW": -0.65, "RPBE": 0.44}, {"member": "D0₂₃-ZrAl₃(110)", "rev-vdW-DF2": -0.98, "r²SCAN+rVV10": -0.99, "optB88-vdW": -1.07, "RPBE": -0.2}, {"member": "HfN(100)", "rev-vdW-DF2": -1.11, "r²SCAN+rVV10": -1.61, "optB88-vdW": -1.32, "RPBE": -0.15}, {"member": "HfSi(210)", "rev-vdW-DF2": -0.96, "r²SCAN+rVV10": -1.02, "optB88-vdW": -1.01, "RPBE": -0.04}, {"member": "Ir(100)", "rev-vdW-DF2": -1.85, "r²SCAN+rVV10": -2.15, "optB88-vdW": -1.79, "RPBE": -0.53}, {"member": "Ir(111)", "rev-vdW-DF2": -1.55, "r²SCAN+rVV10": -1.84, "optB88-vdW": -1.52, "RPBE": -0.18}, {"member": "Ir(211)", "rev-vdW-DF2": -2.2, "r²SCAN+rVV10": -2.58, "optB88-vdW": -2.13, "RPBE": -1.04}, {"member": "IrAl(110)", "rev-vdW-DF2": -1.4, "r²SCAN+rVV10": -1.65, "optB88-vdW": -1.32, "RPBE": -0.27}, {"member": "IrSi(011)", "rev-vdW-DF2": -1.23, "r²SCAN+rVV10": -1.45, "optB88-vdW": -1.25, "RPBE": -0.26}, {"member": "MnP-type RhSi(011)", "rev-vdW-DF2": -1.08, "r²SCAN+rVV10": -1.22, "optB88-vdW": -1.16, "RPBE": -0.11}, {"member": "Mo(110)", "rev-vdW-DF2": -1.84, "r²SCAN+rVV10": -2.09, "optB88-vdW": -1.73, "RPBE": -0.56}, {"member": "Mo(111)", "rev-vdW-DF2": -1.7, "r²SCAN+rVV10": -1.97, "optB88-vdW": -1.64, "RPBE": -0.47}, {"member": "Mo(321)", "rev-vdW-DF2": -1.89, "r²SCAN+rVV10": -2.18, "optB88-vdW": -1.86, "RPBE": -0.84}, {"member": "Mo₃Si(110)", "rev-vdW-DF2": -0.87, "r²SCAN+rVV10": -0.91, "optB88-vdW": -0.85, "RPBE": 0.22}, {"member": "Mo₅Si₃(110)", "rev-vdW-DF2": -1.55, "r²SCAN+rVV10": -1.7, "optB88-vdW": -1.56, "RPBE": -0.56}, {"member": "NbSi₂(10-12)", "rev-vdW-DF2": -1.1, "r²SCAN+rVV10": -1.27, "optB88-vdW": -1.08, "RPBE": -0.06}, {"member": "Ni(111)", "rev-vdW-DF2": -1.13, "r²SCAN+rVV10": -1.35, "optB88-vdW": -1.09, "RPBE": 0.19}, {"member": "NiAl(100)", "rev-vdW-DF2": -1.81, "r²SCAN+rVV10": -1.92, "optB88-vdW": -1.88, "RPBE": -0.85}, {"member": "NiAl(110)", "rev-vdW-DF2": -0.52, "r²SCAN+rVV10": -0.57, "optB88-vdW": -0.6, "RPBE": 0.21}, {"member": "NiSi(010)", "rev-vdW-DF2": -1.95, "r²SCAN+rVV10": -2.3, "optB88-vdW": -1.93, "RPBE": -0.82}, {"member": "NiSi(111)", "rev-vdW-DF2": -1.73, "r²SCAN+rVV10": -1.97, "optB88-vdW": -1.75, "RPBE": -0.74}, {"member": "NiSi₂(111)", "rev-vdW-DF2": -1.23, "r²SCAN+rVV10": -1.39, "optB88-vdW": -1.28, "RPBE": -0.28}, {"member": "Ni₂Al₃(10-11)", "rev-vdW-DF2": -1.64, "r²SCAN+rVV10": -1.71, "optB88-vdW": -1.72, "RPBE": -0.78}, {"member": "Pt(111)", "rev-vdW-DF2": -1.68, "r²SCAN+rVV10": -2.02, "optB88-vdW": -1.68, "RPBE": -0.38}, {"member": "PtSi(011)", "rev-vdW-DF2": -1.84, "r²SCAN+rVV10": -2.18, "optB88-vdW": -1.85, "RPBE": -0.92}, {"member": "Rh(100)", "rev-vdW-DF2": -1.59, "r²SCAN+rVV10": -1.95, "optB88-vdW": -1.51, "RPBE": -0.25}, {"member": "Rh(111)", "rev-vdW-DF2": -1.46, "r²SCAN+rVV10": -1.77, "optB88-vdW": -1.46, "RPBE": -0.16}, {"member": "Rh(211)", "rev-vdW-DF2": -1.88, "r²SCAN+rVV10": -2.19, "optB88-vdW": -1.86, "RPBE": -0.7}, {"member": "RhAl(110)", "rev-vdW-DF2": -1.2, "r²SCAN+rVV10": -1.39, "optB88-vdW": -1.14, "RPBE": -0.07}, {"member": "Ru(0001)", "rev-vdW-DF2": -1.54, "r²SCAN+rVV10": -1.85, "optB88-vdW": -1.4, "RPBE": -0.18}, {"member": "Ru(10-11)", "rev-vdW-DF2": -1.79, "r²SCAN+rVV10": -2.09, "optB88-vdW": -1.68, "RPBE": -0.5}, {"member": "Ru(10-15)", "rev-vdW-DF2": -1.97, "r²SCAN+rVV10": -2.29, "optB88-vdW": -1.91, "RPBE": -0.83}, {"member": "RuAl(100)", "rev-vdW-DF2": -1.04, "r²SCAN+rVV10": -0.89, "optB88-vdW": -1.14, "RPBE": -0.21}, {"member": "RuAl(110)", "rev-vdW-DF2": -1.41, "r²SCAN+rVV10": -1.57, "optB88-vdW": -1.33, "RPBE": -0.28}, {"member": "ScSi(010)", "rev-vdW-DF2": -0.86, "r²SCAN+rVV10": -0.93, "optB88-vdW": -0.95, "RPBE": 0.06}, {"member": "TaSi₂(10-12)", "rev-vdW-DF2": -1.04, "r²SCAN+rVV10": -1.24, "optB88-vdW": -1.02, "RPBE": -0.02}, {"member": "TiSi(210)", "rev-vdW-DF2": -0.85, "r²SCAN+rVV10": -0.89, "optB88-vdW": -0.91, "RPBE": 0.06}, {"member": "Ti₅Si₃(0001)", "note": "It has no spin in r²SCAN+rVV10, which would make the slab a stronger magnet. Its energy includes rev-vdW-DF2's change with spin less the clean slab's, of -0.02 eV. It had the program's warning on its electronic state: unconfirmed state.", "rev-vdW-DF2": -1.99, "r²SCAN+rVV10": -2.15, "optB88-vdW": -1.94, "RPBE": -0.69}, {"member": "W(110)", "rev-vdW-DF2": -1.94, "r²SCAN+rVV10": -2.31, "optB88-vdW": -1.79, "RPBE": -0.69}, {"member": "ZrSi₂(021)", "rev-vdW-DF2": -1.32, "r²SCAN+rVV10": -1.5, "optB88-vdW": -1.29, "RPBE": -0.27}, {"member": "hexagonal MoSi₂(10-11)", "rev-vdW-DF2": -1.47, "r²SCAN+rVV10": -1.68, "optB88-vdW": -1.45, "RPBE": -0.52}, {"member": "tetragonal MoSi₂(110)", "rev-vdW-DF2": -1.19, "r²SCAN+rVV10": -1.33, "optB88-vdW": -1.13, "RPBE": 0.13}, {"member": "tetragonal MoSi₂(112)", "rev-vdW-DF2": -1.38, "r²SCAN+rVV10": -1.55, "optB88-vdW": -1.39, "RPBE": -0.41}, {"member": "β-Mo₂N(001)", "rev-vdW-DF2": -1.66, "r²SCAN+rVV10": -1.9, "optB88-vdW": -1.65, "RPBE": -0.25}, {"member": "γ-TiAl(110)", "rev-vdW-DF2": -0.54, "r²SCAN+rVV10": -0.57, "optB88-vdW": -0.6, "RPBE": 0.1}, {"member": "δ-Ni₂Si(100)", "rev-vdW-DF2": -1.57, "r²SCAN+rVV10": -1.78, "optB88-vdW": -1.56, "RPBE": -0.53}, {"member": "ε-TaN(10-11)", "rev-vdW-DF2": -2.04, "r²SCAN+rVV10": -2.34, "optB88-vdW": -2.02, "RPBE": -0.71}, {"member": "η₂-CuAl(001)", "rev-vdW-DF2": -1.3, "r²SCAN+rVV10": -1.28, "optB88-vdW": -1.43, "RPBE": -0.38}], "agreement": {"margin": 0.05, "all methods but RPBE": {"on_each_member's_sign": {"agree": 59, "disagree": 0}, "on_each_pair's_order": {"agree": 1458, "disagree": 64, "too_close_to_tell": 189}}, "all methods": {"on_each_member's_sign": {"agree": 42, "disagree": 15, "too_close_to_tell": 2}, "on_each_pair's_order": {"agree": 1282, "disagree": 191, "too_close_to_tell": 238}}, "r²SCAN+rVV10 against rev-vdW-DF2": {"on_each_member's_sign": {"agree": 59, "disagree": 0}, "on_each_pair's_order": {"agree": 1527, "disagree": 30, "too_close_to_tell": 154}, "mean_difference": -0.193, "mean_absolute_difference_as_percent_of_the_mean_size": 14.9, "mean_absolute_difference_in_changes_between_members_as_percent_of_their_mean_size": 27.9}, "optB88-vdW against rev-vdW-DF2": {"on_each_member's_sign": {"agree": 59, "disagree": 0}, "on_each_pair's_order": {"agree": 1528, "disagree": 19, "too_close_to_tell": 164}, "mean_difference": 0.00424, "mean_absolute_difference_as_percent_of_the_mean_size": 4.2, "mean_absolute_difference_in_changes_between_members_as_percent_of_their_mean_size": 16.0}, "RPBE against rev-vdW-DF2": {"on_each_member's_sign": {"agree": 42, "disagree": 15, "too_close_to_tell": 2}, "on_each_pair's_order": {"agree": 1351, "disagree": 128, "too_close_to_tell": 232}, "mean_difference": 1.08, "mean_absolute_difference_as_percent_of_the_mean_size": 80.0, "mean_absolute_difference_in_changes_between_members_as_percent_of_their_mean_size": 42.4}}}]}